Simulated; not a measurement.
{"formula": "Rh4PtZn5", "space_group": "P4/mmm", "property": "optical response and colour of a metal", "method": {"name": "r²SCAN", "program": "dft", "known_error": "In our tests on 21 metals, its reflectance near 633 nm missed the measured one by 4 percentage points in the median, but by 19 to 28 in copper, TiN and AuAl₂, and in an earlier test by 38 in VN."}, "notes": ["The spectrum is that of independent particles, without local fields or spin–orbit coupling. The free electrons' damping isn't calculated, but taken as 0.1 eV. The transitions between bands are smeared by 0.1 eV, and their lifetimes, which would smooth peaks and dips, are left out.", "A reflectance is a flat surface's at normal incidence, and the colour is that of its mirror reflection in daylight. They and ε are means over polarisations. The film is free-standing and has that mean ε, and the sunlight is AM1.5G. The sphere is far smaller than the wavelength, and a value for a range is a mean over photon energy.", "The lowest plasmon is taken as the first energy at which ε₁ rises through zero with an ε₂ under 2, or under 5 if that zero is sharp. The strongest peak of energy loss can lie far higher. Over 8 eV ε₁ often grazes zero, so the plasmon can be many eV wide, and another zero could have counted. Its energy hasn't been tested against measurement."], "values": {"unscreened_plasma_energy_of_free_electrons_eV": 6.22, "least_unscreened_plasma_energy_over_polarisations_eV": 5.34, "polarisation_of_plasmon_and_onset": "across c", "lowest_plasmon_eV": 19.3, "interband_onset_eV": null, "reflectance_percent": {"450 nm": 52, "550 nm": 52, "633 nm": 51, "650 nm": 51}, "permittivity_at_633_nm": {"ε1": -1.6, "ε2": 15}, "interband_ε2": {"0.5 eV": 53, "0.75 eV": 23, "1 eV": 16, "1.25 eV": 15, "1.5 eV": 13, "2 eV": 15, "3 eV": 11, "5 eV": 5.0}, "plasmonic_quality_−ε1/ε2_at_633_nm": 0.11, "colour_CIELAB": {"L*": 77, "a*": -1, "b*": 0, "C*": 1}, "sunlight_absorbed_by_an_opaque_piece_percent": 36, "daylight_through_a_10_nm_film_percent": 28, "width_of_hyperbolic_range_eV": 0.0, "absorption_of_a_small_sphere_in_water_um2_per_um3": {"400 to 700 nm": 19, "700 to 1350 nm": 6.8}, "mean_interband_ε2_from_800_to_2500_nm": 21}, "structure": {"cell": {"a": 2.995, "c": 14.982}, "sites": [["Rh", "2g", 0, 0, 0.2026], ["Rh", "2g", 0, 0, 0.4011], ["Pt", "1a", 0, 0, 0], ["Zn", "1d", 0.5, 0.5, 0.5], ["Zn", "2h", 0.5, 0.5, 0.1051], ["Zn", "2h", 0.5, 0.5, 0.302]], "relaxed_in": "r²SCAN", "starting_structure": "a calculated one from the Alexandria database"}, "ground_state": {"method": "r²SCAN", "program": "dft", "energy_above_hull_meV_per_atom": 12, "magnetic_order": "none"}, "notes_on_the_results": {"notes": ["The free electrons' plasma energy is 6.22 eV (6.6 across c and 5.3 along c). The plasmon is given for light polarised across c, where the crystal conducts best. That polarisation's ε₁ first rises through zero at 4.45 eV, but with an ε₂ of 5.3 that is too damped to count as a plasmon. The lowest zero that is sharp, or has little loss, is the plasmon at 19.30 eV.", "Up to 8 eV, the mean ε₂ of the transitions between bands has a local peak of 7.1 at 5.8 eV. For light polarised across c, the ε₂ of the transitions between bands is already over 1 at 0.3 eV, the lowest energy that is looked at, so no onset is given. A clear window, in which it stays under 1 just above the plasmon, is looked for only where the plasmon lies under 5 eV.", "Between 0.5 and 5 eV, a small sphere of it in water absorbs with its most prominent peak at 4.32 eV, where its cross-section for each volume is 67 μm² per μm³ and ε is −1.3 + 5.5i for the polarisation that absorbs most. The sphere's plasmon needs ε₁ near −3.5 and a small ε₂.", "From 5.92 eV to 6.14 eV, ε₁ is negative for one polarisation and positive for another, and that is the widest of several such stretches. But to count as hyperbolic it has to be larger in size than ε₂ in both, and no such range is 0.05 eV wide. Within that stretch it comes nearest at 6.00 eV, where ε is −0.43 + 6.5i across c and 0.62 + 6.0i along c."]}, "run_times": {"this_property": ["r²SCAN single point with independent-particle optics (10 atoms, 400 k-points, 143 bands, k·p interpolation between the k-points): 1.9 min on 4 vCPUs (AMD EPYC)."]}}